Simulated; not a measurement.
{"formula": "Y2NiAs", "space_group": "Amm2", "property": "plasma frequency and Fermi velocity", "method": {"name": "r²SCAN", "program": "The DFT code and BoltzTraP2 26.3.1", "known_error": "In our tests on 28 metals, its plasma frequencies missed the measured ones by 13% in the median and were mostly too high, most of all in the magnets Fe and FeSn, at 1.7 and 2.6 times the measured."}, "notes": ["BoltzTraP2 interpolated the bands from 396 irreducible k-points. The sums over the Fermi surface are at 300 K, without spin–orbit coupling. The plasma frequency is Drude's, unscreened. All electrons are taken to have one mean free path λ, which isn't calculated. Correlations that make electrons heavier are left out."], "values": {"plasma_frequency_eV": 2.95, "rms_fermi_velocity_1e5_m_per_s": 3.71, "resistivity_times_mean_free_path_1e-16_ohm_m2": 22.2, "lowest_plasma_frequency_eV": 2.16, "highest_plasma_frequency_eV": 3.86, "resistivity_times_mean_free_path_along_best_axis_1e-16_ohm_m2": 14.3, "resistivity_times_mean_free_path_along_worst_axis_1e-16_ohm_m2": 35.1}, "structure": {"cell": {"a": 4.063, "b": 3.958, "c": 10.621}, "sites": [["Y", "2a", 0, 0, 0], ["Y", "2b", 0.5, 0, 0.2804], ["Ni", "2a", 0, 0, 0.7235], ["As", "2b", 0.5, 0, 0.5691]], "relaxed_in": "r²SCAN", "starting_structure": "a calculated one from the Alexandria database"}, "ground_state": {"method": "r²SCAN", "program": "dft", "energy_above_hull_meV_per_atom": 91, "magnetic_order": "none"}, "notes_on_the_results": {"notes": ["The plasma frequency is 3.86 eV along b, 2.56 along a and 2.16 along c, with a root mean square of 2.95. On their own k-mesh, these sums have 0.51 states per eV and atom at the Fermi level.", "The resistivity times λ is 14.3 × 10⁻¹⁶ Ω m² along b, 27.0 along a and 35.1 along c, with a harmonic mean of 22.2."]}, "run_times": {"this_property": ["r²SCAN single point with band energies, 3 runs (4 atoms, 560 k-points): from 20 s (bands at 396 k-points) to 36 s (bands at 156 k-points) on 4 vCPUs (Intel Xeon), summing to 85 s.", "BoltzTraP2, band interpolation and Boltzmann transport, 2 runs (4 atoms, 4 bands): 3 s (156 irreducible k-points) and 5 s (396 irreducible k-points) on 4 vCPUs (Intel Xeon).", "Together these used 6.2 vCPU-minutes."]}}